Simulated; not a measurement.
{"material": "amorphous SiO₂/largely crystalline HfO₂ with an oxide layer of Ag, at 10.9×10¹⁴ cations/cm²", "family": "thinner and thicker dipole layers between amorphous silica and largely crystalline hafnia", "design": {"dopant": "Ag", "codopant": null, "share": 50, "cations": 12}, "added_cations_1e14_per_cm2": {"Ag": 10.88}, "method": "Learned potentials made this structure. NEP89 quenched the two films, and PET-MAD relaxed them, and then, with every mass set to 25 u, melted the middle of the stack at 5000 K, held it at 3200 K for 4.5 ps, cooled it to 1400 K in 9 ps and then to 100 K, and relaxed it. r²SCAN at 500 eV (PAW, Γ point, dipole correction) then relaxed it for up to 12 steps, towards 0.12 eV/Å. Atoms tagged 0 stayed where the potentials put them, and those tagged 2 moved as one body. The undoped stacks' and crystalline oxides' values were calculated beforehand in the DFT code, with the same PAW files. A threshold shift is the vacuum step of a blank, which is the same stack with a layer of HfO₂, less this stack's. The blank's layer has as many cations as this one. What HSE06 adds to the blank is taken from a blank with eight. No cell was tested for whether bonds still join the silica to the hafnia.", "check_against_measurements": "At this dose the method failed its check. With La, Al and Y, mean shifts from the blank were 0.37 V off, where predicting no shift gives 0.29, though the three came out in the measured order. From the stack with no layer, which wasn't the check's zero, they were 0.20 V off. The measured values were interpolated or scaled from other doses, and the other elements and quantities are unchecked at this one. No measured shift was compared for Ag.", "limits": "There is no silicon channel, gate metal or fixed charge, and the layer was put at the interface by hand. The potentials have no explicit long-range electrostatics. PET-MAD's energies favour large dipoles more than r²SCAN's do, so it probably exaggerates differences between layers. The slab's free faces can set its gap. The melt's height is fixed by an assumed volume for each oxide, which the added thickness mostly repeats.", "note": "This is one small glass. Its step scatters from glass to glass by 0.6 to 1.2 V, depending on the layer, so only the mean of many is a prediction. A state's shares are as the DFT code divides it among the atoms, and another division would give other shares.", "zero_of_the_shifts": "The blank only adds HfO₂ to HfO₂, which should shift nothing, yet its vacuum step lies 0.41 ± 0.05 V from that of the stack with no layer, for an unknown cause. So the zero of these shifts is unsure by about that much, and those from the blank were mostly more negative than the measured ones.", "threshold_shift_of_all_cells_V": {"mean": -1.134, "standard_error": 0.082, "cells": 111, "mean_from_the_stack_with_no_layer": -0.73}, "r2SCAN": {"vacuum_step_hafnia_less_silica_eV": -0.842, "slab_gap_eV": 0.507, "highest_filled_state_shares": {"Si": 0.01, "O": 0.51, "Hf": 0.01, "Ag": 0.47}, "lowest_empty_state_shares": {"Si": 0.02, "O": 0.35, "Hf": 0.02, "Ag": 0.62}, "threshold_shift_V": -0.98, "largest_force_left_eV_per_angstrom": 0.081, "dopants": {"Ag": {"effective_coordination_number": 2.51, "oxygen_bond_angstrom": 2.244, "share_of_its_oxygens_on_Si": 0.62, "share_of_its_oxygens_on_Hf": 0.52}}, "Si_O_Si_bridges": 42, "oxygens_on_one_Si": 12, "O_O_bonds": 0}, "structure_from_the_learned_potentials": {"cell_angstrom": [10.5, 10.5, 29.0], "elements": "Si Si Si O O O O O Si O O O O O O O O O Si O Si O O O Si O O O O O Si O Si O O Si Si O Si Si Si O O O Si O O O Si O O Si O Si Si O O O O O O O O Si O O O Si Si O Si Si Hf O O Hf Hf O Hf O O O O O O Hf O Hf O Hf Hf O O Hf Hf O O O O Hf O O Hf O O O O Hf Hf Hf O Hf O O O O O Hf O O O O O Hf O Hf Hf O Hf O O O Hf O Hf O O O O O Hf O O O O Ag O Ag Ag Ag O Ag O Ag O Ag Ag Ag Ag Ag Ag O", "tags": "101000110010010110110100101010110101100011110110011011010001100101011000122122212221121222221212122211121121112211112121112121221111222221211121111111111111111111", "positions_angstrom": [[6.053, 7.59, 11.094], [5.356, 6.507, 5.649], [5.512, 1.599, 8.99], [4.18, 5.397, 5.488], [1.628, 4.806, 5.416], [1.114, 8.47, 7.583], [4.608, 2.31, 10.141], [4.823, 3.821, 12.218], [8.049, 5.33, 5.861], [6.78, 2.412, 8.314], [0.106, 0.364, 12.156], [6.089, 2.103, 5.797], [2.906, 4.525, 7.712], [3.321, 1.596, 12.525], [0.042, 10.028, 5.784], [8.788, 2.375, 12.656], [5.082, 6.554, 11.907], [6.75, 5.894, 5.056], [2.863, 5.594, 8.945], [7.523, 6.981, 11.141], [1.043, 8.726, 5.991], [5.497, 7.87, 9.58], [2.514, 9.02, 5.432], [9.442, 9.755, 8.117], [0.511, 1.793, 9.288], [4.476, 9.098, 7.335], [5.969, 9.086, 11.787], [7.927, 3.803, 6.369], [2.401, 9.547, 11.999], [8.487, 1.21, 6.566], [0.332, 4.636, 10.105], [1.626, 0.868, 10.032], [0.017, 8.71, 8.741], [0.071, 4.581, 11.671], [3.513, 2.834, 5.775], [1.264, 10.22, 11.143], [9.259, 1.209, 11.681], [0.571, 7.324, 5.33], [4.574, 1.642, 6.148], [4.758, 7.742, 8.169], [4.602, 2.258, 11.77], [9.611, 1.659, 10.131], [6.144, 0.294, 9.736], [5.891, 1.302, 12.149], [0.358, 5.767, 5.769], [0.986, 3.314, 9.437], [0.528, 9.079, 10.216], [5.62, 6.753, 7.232], [9.351, 6.058, 8.295], [1.42, 5.786, 9.677], [9.339, 4.912, 9.434], [4.083, 9.208, 5.754], [3.861, 5.114, 10.13], [4.788, 2.422, 17.442], [9.804, 0.37, 6.988], [9.603, 7.429, 9.059], [4.896, 7.964, 5.03], [0.142, 5.61, 7.39], [4.504, 1.344, 7.753], [8.108, 0.04, 11.562], [4.674, 0.799, 17.704], [0.369, 1.413, 7.693], [4.37, 0.25, 5.33], [4.108, 5.244, 11.746], [9.456, 5.36, 5.034], [3.534, 3.001, 16.664], [3.315, 7.041, 8.335], [3.107, 1.122, 14.146], [6.51, 0.031, 11.308], [8.207, 6.273, 7.181], [3.06, 4.377, 6.089], [7.349, 2.369, 6.778], [8.295, 0.298, 19.749], [9.903, 5.298, 23.914], [6.407, 8.105, 23.969], [8.138, 3.231, 17.463], [1.157, 9.256, 23.538], [9.905, 0.048, 23.915], [8.154, 4.006, 23.543], [6.948, 4.278, 19.004], [1.155, 7.786, 22.148], [1.154, 5.262, 21.956], [2.904, 5.298, 23.91], [1.374, 4.207, 18.01], [1.426, 1.06, 17.602], [2.905, 1.423, 22.44], [10.477, 9.18, 16.398], [8.157, 9.255, 23.543], [6.402, 2.856, 23.97], [6.404, 1.419, 22.445], [1.155, 4.006, 23.538], [8.153, 2.535, 22.156], [9.359, 4.382, 18.718], [2.906, 6.672, 22.44], [8.193, 5.796, 19.637], [4.664, 0.012, 21.957], [2.049, 2.297, 14.578], [2.906, 8.108, 23.965], [4.66, 5.263, 21.958], [4.656, 4.006, 23.54], [9.961, 2.922, 16.515], [2.814, 5.504, 12.658], [1.103, 0.547, 19.568], [8.156, 7.785, 22.154], [8.688, 6.786, 17.928], [6.4, 6.398, 20.352], [8.154, 5.259, 21.96], [1.837, 9.733, 16.664], [8.647, 8.625, 17.194], [1.538, 2.952, 16.481], [4.658, 7.787, 22.152], [9.903, 1.42, 22.443], [2.877, 1.169, 20.308], [9.892, 6.64, 20.399], [2.693, 7.043, 20.244], [4.467, 5.903, 18.391], [8.154, 0.01, 21.96], [5.172, 4.773, 19.745], [6.404, 5.296, 23.917], [7.604, 9.354, 18.64], [2.277, 10.322, 14.788], [0.883, 6.963, 17.981], [1.154, 0.012, 21.956], [10.379, 5.349, 17.198], [9.908, 8.108, 23.966], [4.709, 0.464, 19.67], [4.659, 9.256, 23.541], [1.153, 2.535, 22.149], [0.855, 7.812, 19.711], [9.989, 1.447, 20.34], [6.478, 1.101, 20.337], [8.337, 1.45, 18.195], [6.406, 6.67, 22.444], [4.656, 2.537, 22.15], [9.904, 6.671, 22.442], [6.406, 0.046, 23.919], [2.906, 0.049, 23.908], [8.575, 4.945, 16.012], [2.903, 2.858, 23.964], [2.123, 9.319, 18.829], [3.732, 7.729, 18.596], [10.167, 9.503, 19.538], [9.906, 2.858, 23.967], [4.877, 9.048, 19.379], [7.452, 8.546, 15.699], [8.306, 5.118, 12.152], [4.686, 2.939, 19.031], [8.97, 3.601, 14.38], [2.444, 6.58, 15.509], [9.275, 7.872, 12.112], [4.582, 1.001, 14.743], [0.426, 8.862, 14.017], [6.227, 2.821, 16.741], [1.302, 4.184, 20.077], [3.227, 8.25, 16.694], [6.48, 2.265, 14.486], [2.404, 7.541, 12.422], [5.873, 9.923, 15.389], [8.343, 6.783, 14.608], [0.314, 6.034, 13.591], [1.178, 3.364, 12.974], [1.042, 4.909, 15.551]]}, "structure_after_r2SCAN": {"cell_angstrom": [10.5, 10.5, 29.0], "elements": "Si Si Si O O O O O Si O O O O O O O O O Si O Si O O O Si O O O O O Si O Si O O Si Si O Si Si Si O O O Si O O O Si O O Si O Si Si O O O O O O O O Si O O O Si Si O Si Si Hf O O Hf Hf O Hf O O O O O O Hf O Hf O Hf Hf O O Hf Hf O O O O Hf O O Hf O O O O Hf Hf Hf O Hf O O O O O Hf O O O O O Hf O Hf Hf O Hf O O O Hf O Hf O O O O O Hf O O O O Ag O Ag Ag Ag O Ag O Ag O Ag Ag Ag Ag Ag Ag O", "tags": "101000110010010110110100101010110101100011110110011011010001100101011000122122212221121222221212122211121121112211112121112121221111222221211121111111111111111111", "positions_angstrom": [[6.146, 7.686, 11.057], [5.356, 6.507, 5.649], [5.537, 1.586, 8.958], [4.18, 5.397, 5.488], [1.628, 4.806, 5.416], [1.114, 8.47, 7.583], [4.691, 2.374, 10.077], [5.034, 3.907, 12.133], [8.049, 5.33, 5.861], [6.78, 2.412, 8.314], [0.197, 0.339, 12.12], [6.089, 2.103, 5.797], [2.906, 4.525, 7.712], [3.534, 1.667, 12.396], [0.042, 10.028, 5.784], [8.897, 2.286, 12.747], [5.238, 6.597, 11.861], [6.75, 5.894, 5.056], [2.9, 5.589, 8.937], [7.664, 7.194, 11.118], [1.043, 8.726, 5.991], [5.532, 7.901, 9.562], [2.514, 9.02, 5.432], [9.442, 9.755, 8.117], [0.551, 1.814, 9.271], [4.476, 9.098, 7.335], [6.0, 9.166, 11.763], [7.927, 3.803, 6.369], [2.482, 9.578, 11.944], [8.487, 1.21, 6.566], [0.354, 4.658, 10.101], [1.694, 0.888, 9.98], [0.017, 8.71, 8.741], [0.086, 4.631, 11.673], [3.513, 2.834, 5.775], [1.337, 10.24, 11.07], [9.342, 1.199, 11.688], [0.571, 7.324, 5.33], [4.574, 1.642, 6.148], [4.758, 7.742, 8.169], [4.815, 2.353, 11.686], [9.677, 1.673, 10.149], [6.185, 0.271, 9.672], [6.113, 1.412, 12.008], [0.358, 5.767, 5.769], [1.009, 3.335, 9.437], [0.577, 9.087, 10.195], [5.62, 6.753, 7.232], [9.351, 6.058, 8.295], [1.473, 5.782, 9.7], [9.356, 4.919, 9.441], [4.083, 9.208, 5.754], [3.99, 5.147, 10.053], [5.506, 3.083, 17.133], [9.804, 0.37, 6.988], [9.62, 7.425, 9.061], [4.896, 7.964, 5.03], [0.142, 5.61, 7.39], [4.504, 1.344, 7.753], [8.211, 0.006, 11.501], [5.506, 1.459, 17.402], [0.369, 1.413, 7.693], [4.37, 0.25, 5.33], [4.283, 5.286, 11.652], [9.456, 5.36, 5.034], [4.212, 3.596, 16.368], [3.315, 7.041, 8.335], [3.518, 1.438, 14.054], [6.605, 0.069, 11.234], [8.207, 6.273, 7.181], [3.06, 4.377, 6.089], [7.349, 2.369, 6.778], [9.082, 0.886, 19.449], [10.696, 5.967, 23.594], [7.2, 8.774, 23.65], [8.828, 3.796, 17.244], [1.95, 9.925, 23.219], [10.698, 0.717, 23.595], [8.947, 4.674, 23.223], [7.691, 4.85, 18.797], [1.948, 8.455, 21.828], [1.946, 5.93, 21.636], [3.697, 5.967, 23.59], [2.124, 4.891, 17.697], [2.109, 1.505, 17.323], [3.698, 2.091, 22.12], [10.918, 9.679, 16.02], [8.95, 9.924, 23.223], [7.195, 3.524, 23.65], [7.197, 2.088, 22.125], [1.947, 4.675, 23.218], [8.946, 3.203, 21.837], [10.095, 4.974, 18.439], [3.699, 7.341, 22.12], [8.947, 6.37, 19.392], [5.456, 0.68, 21.637], [2.498, 2.64, 14.474], [3.699, 8.777, 23.645], [5.453, 5.931, 21.638], [5.448, 4.674, 23.22], [10.669, 3.487, 16.337], [2.966, 5.562, 12.522], [1.89, 1.136, 19.356], [8.949, 8.454, 21.834], [9.365, 7.312, 17.598], [7.162, 7.049, 20.026], [8.947, 5.928, 21.64], [2.326, 10.049, 16.536], [9.152, 9.118, 16.844], [2.205, 3.424, 16.328], [5.45, 8.455, 21.832], [10.696, 2.088, 22.123], [3.666, 1.833, 19.994], [10.667, 7.25, 20.067], [3.502, 7.619, 19.918], [5.311, 6.557, 18.038], [8.947, 0.678, 21.64], [5.905, 5.426, 19.453], [7.197, 5.965, 23.597], [8.392, 9.877, 18.418], [2.769, 10.619, 14.672], [1.569, 7.727, 17.584], [1.946, 0.68, 21.636], [11.08, 5.949, 16.912], [10.701, 8.776, 23.646], [5.509, 1.153, 19.377], [5.452, 9.925, 23.221], [1.946, 3.204, 21.829], [1.639, 8.397, 19.42], [10.763, 2.08, 20.001], [7.286, 1.756, 20.021], [9.01, 1.971, 17.849], [7.199, 7.338, 22.124], [5.448, 3.205, 21.831], [10.697, 7.34, 22.122], [7.198, 0.715, 23.599], [3.699, 0.717, 23.589], [9.268, 5.394, 15.715], [3.696, 3.527, 23.644], [2.923, 9.886, 18.603], [4.574, 8.375, 18.331], [10.984, 10.097, 19.336], [10.698, 3.526, 23.648], [5.688, 9.741, 19.058], [7.828, 9.01, 15.424], [8.514, 5.484, 12.168], [5.398, 3.608, 18.717], [9.493, 3.803, 14.193], [3.164, 7.04, 15.378], [9.287, 8.283, 12.202], [5.017, 1.479, 14.561], [0.97, 9.178, 13.878], [6.93, 3.501, 16.424], [2.156, 4.936, 19.749], [3.959, 8.805, 16.44], [7.092, 2.421, 14.332], [2.649, 7.587, 12.269], [6.179, 10.374, 15.419], [8.411, 7.053, 14.723], [0.5, 6.31, 13.509], [1.506, 3.598, 12.882], [1.668, 5.47, 15.256]]}, "run_times": ["melt and quench of 2 cells with the learned potential PET-MAD, 64 runs (162 atoms): 2,714 to 6,648 s each on 4 vCPUs (AMD EPYC, Intel Xeon).", "r²SCAN relaxation, 126 runs (162 atoms): 126 to 1,139 s each on 16 vCPUs (AMD EPYC, Intel Xeon).", "HSE06 single point, 3 runs (162 atoms): 479 to 527 s each on 16 vCPUs (AMD EPYC)."]}